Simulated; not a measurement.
{"material": "amorphous Ge₀.₉Al₀.₁O₁.₉₅ on GaN", "family": "amorphous insulators on GaN and silicon carbide", "design": {"channel": "GaN", "host": "Ge", "guest": "Al", "share": 0.1, "nitrogen": 0}, "what": "one cell of amorphous Ge₀.₉Al₀.₁O₁.₉₅", "formula": "Al4Ge35O76", "method": "Quenched from the melt with the learned potential PET-MAD, which also gave the vibrations, and relaxed with its cell in r²SCAN (our DFT code). The gap with vibrations is from one snapshot, so its difference from the gap at rest is noisy. A gap is at Γ. It passes over one filled level for every 20 anions, and up to as many empty ones that are spread over fewer than ten atoms. The optical permittivity is from r²SCAN in VASP.", "check_against_measurements": {"summary": "Barriers for holes were compared with 18 photoemission values from three groups, mostly of simple oxides on GaN. A change of insulator within one group's values was 0.63 eV off, against 1.03 eV for predicting no change, but among the metal oxides alone it was hardly better than predicting no change. Barriers for electrons failed the same check (1.6 eV off, no better than no change), and oxynitrides, the interface's own dipole and the other properties are unchecked.", "properties": {"barrier for holes": {"bar": "missed, with an error in a change of 0.63 eV, where 0.5 was allowed and predicting no change gives 1.03", "least_change_taken_as_resolved": "0.65 eV"}}, "failed": {"barrier for electrons": "an error in a change of 1.63 eV, against a bar of 0.50 and 1.60 for predicting no change"}}, "known_limit": "Against 12 measured cases on GaN and SiC, ten of this method's conduction edges were within about 0.8 eV, as often high as low. MgO's was about 3 eV too low, and that of an oxide of Al and Ti 1.5 eV too high. So a change in the barrier for electrons between insulators was no better than predicting none.", "caveats": ["By our own rule, a cell is partly crystallised if its cations' strongest Bragg peak is over half a perfect crystal's. Glassy ones have 0.15 to 0.4 of it, and some lie between.", "The hybrid's gaps of these glasses can miss those of real films by about 2 eV either way. Silica's is 9.9 eV against a measured 8.9 (Afanas'ev and Stesmans, 2000), and MgO's barriers on GaN are 2.3 eV for holes and 0.1 for electrons, against a measured 1.2 and 2.8 (Supardan and colleagues, 2019)."], "quench_ps": 14.7, "partly_crystallised": false, "density_g_cm3": 3.441, "optical_permittivity_zz": 2.503, "gap_ev": {"r2scan": 3.554, "hse06": 4.738, "dielectric_dependent_pbe0": 7.079, "dielectric_dependent_pbe0_with_vibrations": 6.833}, "cations": {"Al": {"anions_around": 4.0, "median_bond_angstrom": 1.74}, "Ge": {"anions_around": 4.029, "median_bond_angstrom": 1.749}}, "largest_force_left_ev_angstrom": 0.036, "structure_from_learned_potential": {"lattice_angstrom": [[12.312, 0.0, 0.0], [0.0, 12.312, 0.0], [0.0, 0.0, 12.312]], "sites_fractional": [["O", 0.2906, 0.0529, 0.376], ["O", 0.8749, 0.0799, 0.7916], ["O", 0.4095, 0.0683, 0.6675], ["O", 0.6372, 0.2064, 0.0533], ["Ge", 0.8388, 0.2653, 0.5827], ["Ge", 0.4871, 0.8194, 0.4197], ["Ge", 0.7059, 0.2058, 0.3883], ["Ge", 0.433, 0.5059, 0.1703], ["O", 0.7661, 0.8713, 0.7795], ["O", 0.9616, 0.6729, 0.7742], ["O", 0.0479, 0.7184, 0.2262], ["Ge", 0.3099, 0.5536, 0.9427], ["O", 0.9664, 0.2765, 0.7905], ["O", 0.3879, 0.4558, 0.8712], ["Ge", 0.9242, 0.1049, 0.4131], ["Ge", 0.9572, 0.8295, 0.0247], ["Ge", 0.1829, 0.1899, 0.8972], ["O", 0.5989, 0.2727, 0.3215], ["O", 0.7553, 0.6084, 0.0486], ["Ge", 0.0573, 0.7717, 0.7513], ["O", 0.5404, 0.922, 0.7927], ["Ge", 0.7097, 0.3924, 0.77], ["O", 0.4834, 0.0393, 0.0337], ["Ge", 0.2601, 0.7954, 0.9408], ["O", 0.167, 0.3333, 0.873], ["O", 0.4068, 0.3104, 0.4658], ["Ge", 0.6575, 0.8947, 0.8688], ["O", 0.8088, 0.744, 0.3624], ["O", 0.8275, 0.8311, 0.0805], ["O", 0.9526, 0.3367, 0.5426], ["O", 0.2982, 0.0028, 0.1485], ["O", 0.0355, 0.5064, 0.1174], ["O", 0.9857, 0.8878, 0.7014], ["Ge", 0.3277, 0.396, 0.5499], ["O", 0.2052, 0.1325, 0.7682], ["O", 0.9147, 0.9659, 0.3741], ["O", 0.3123, 0.9226, 0.9327], ["O", 0.9532, 0.9147, 0.915], ["O", 0.2902, 0.1567, 0.9769], ["Ge", 0.4962, 0.3605, 0.3661], ["Ge", 0.3121, 0.9551, 0.2754], ["Ge", 0.1171, 0.8035, 0.5136], ["O", 0.423, 0.3864, 0.2467], ["Ge", 0.1401, 0.8121, 0.1724], ["O", 0.7852, 0.5076, 0.7589], ["O", 0.874, 0.1276, 0.5461], ["O", 0.3181, 0.5206, 0.4485], ["O", 0.2265, 0.7533, 0.0761], ["Ge", 0.1768, 0.0673, 0.458], ["O", 0.7274, 0.2933, 0.4964], ["Ge", 0.5864, 0.1038, 0.9708], ["Ge", 0.7412, 0.2942, 0.0145], ["O", 0.0633, 0.13, 0.3974], ["O", 0.7061, 0.5578, 0.2679], ["O", 0.0279, 0.4691, 0.7072], ["O", 0.548, 0.1515, 0.8379], ["O", 0.2269, 0.1563, 0.5546], ["O", 0.0721, 0.5491, 0.5003], ["Ge", 0.0412, 0.5773, 0.2377], ["Al", 0.9416, 0.6162, 0.458], ["O", 0.6402, 0.0641, 0.6431], ["Ge", 0.7177, 0.7455, 0.0587], ["O", 0.985, 0.6929, 0.0005], ["Ge", 0.0426, 0.566, 0.9891], ["O", 0.636, 0.7801, 0.949], ["O", 0.8355, 0.1805, 0.3281], ["O", 0.5554, 0.5089, 0.098], ["O", 0.857, 0.2173, 0.9897], ["Ge", 0.303, 0.1609, 0.6729], ["O", 0.4073, 0.7145, 0.4759], ["O", 0.0591, 0.1344, 0.9421], ["O", 0.1355, 0.9417, 0.5136], ["Ge", 0.9361, 0.1711, 0.8814], ["Ge", 0.8605, 0.8538, 0.4375], ["O", 0.5385, 0.9057, 0.5171], ["O", 0.3279, 0.5159, 0.078], ["Al", 0.0586, 0.4216, 0.5738], ["O", 0.1681, 0.5526, 0.9207], ["O", 0.42, 0.6141, 0.2641], ["O", 0.7661, 0.8953, 0.5341], ["O", 0.647, 0.7639, 0.1815], ["Ge", 0.532, 0.0532, 0.7364], ["Ge", 0.4367, 0.413, 0.7467], ["Ge", 0.6912, 0.6953, 0.2968], ["Al", 0.9014, 0.5649, 0.7054], ["Ge", 0.8897, 0.9396, 0.7923], ["Ge", 0.0438, 0.389, 0.8271], ["O", 0.9758, 0.7685, 0.4767], ["O", 0.771, 0.2797, 0.7066], ["O", 0.3589, 0.2974, 0.6824], ["O", 0.1426, 0.7461, 0.6393], ["Ge", 0.6937, 0.5111, 0.1322], ["O", 0.1408, 0.7908, 0.8628], ["O", 0.6903, 0.3692, 0.9077], ["Ge", 0.4447, 0.5964, 0.4038], ["O", 0.7589, 0.3864, 0.1223], ["O", 0.5733, 0.3967, 0.7241], ["O", 0.5843, 0.7137, 0.3886], ["O", 0.3882, 0.4919, 0.6387], ["O", 0.1901, 0.378, 0.5541], ["Al", 0.3441, 0.0313, 0.0197], ["O", 0.1665, 0.5325, 0.2921], ["O", 0.8724, 0.5832, 0.5702], ["O", 0.4344, 0.8865, 0.3081], ["O", 0.968, 0.4699, 0.9158], ["Ge", 0.1894, 0.5789, 0.4222], ["O", 0.0499, 0.8989, 0.1058], ["O", 0.5357, 0.4887, 0.4227], ["Ge", 0.6552, 0.9871, 0.5261], ["O", 0.6598, 0.0719, 0.4132], ["O", 0.9371, 0.5599, 0.329], ["O", 0.1988, 0.8689, 0.2868], ["O", 0.6922, 0.009, 0.9461], ["O", 0.348, 0.6859, 0.9059], ["O", 0.1926, 0.72, 0.4279]]}, "structure_after_r2scan": {"lattice_angstrom": [[12.111, 0.23, -0.06], [0.23, 12.119, -0.486], [-0.06, -0.486, 12.733]], "sites_fractional": [["O", 0.2961, 0.0408, 0.4148], ["O", 0.8593, 0.0702, 0.7885], ["O", 0.4301, 0.0764, 0.6448], ["O", 0.6522, 0.2124, 0.0359], ["Ge", 0.8372, 0.2696, 0.5817], ["Ge", 0.4909, 0.819, 0.4191], ["Ge", 0.7096, 0.1987, 0.3896], ["Ge", 0.4297, 0.4929, 0.1725], ["O", 0.7653, 0.8512, 0.7804], ["O", 0.9747, 0.6712, 0.7831], ["O", 0.0423, 0.7248, 0.2416], ["Ge", 0.3074, 0.5514, 0.9563], ["O", 0.9698, 0.2696, 0.7713], ["O", 0.3812, 0.4562, 0.8684], ["Ge", 0.9334, 0.1023, 0.4194], ["Ge", 0.9339, 0.8345, 0.0261], ["Ge", 0.1922, 0.1861, 0.9055], ["O", 0.6051, 0.2597, 0.3154], ["O", 0.7327, 0.6048, 0.0259], ["Ge", 0.0682, 0.7677, 0.7562], ["O", 0.5379, 0.9207, 0.7733], ["Ge", 0.7113, 0.4045, 0.7718], ["O", 0.4723, 0.0744, 0.0251], ["Ge", 0.2548, 0.7974, 0.9627], ["O", 0.1661, 0.326, 0.8719], ["O", 0.4169, 0.3065, 0.4601], ["Ge", 0.6469, 0.8846, 0.8568], ["O", 0.811, 0.7805, 0.3067], ["O", 0.7965, 0.8359, 0.0618], ["O", 0.9501, 0.338, 0.5414], ["O", 0.3323, 0.0422, 0.1908], ["O", 0.0216, 0.514, 0.1172], ["O", 0.9887, 0.8816, 0.7124], ["Ge", 0.3328, 0.3916, 0.5475], ["O", 0.2911, 0.1368, 0.8113], ["O", 0.9375, 0.9608, 0.3772], ["O", 0.3043, 0.9253, 0.9849], ["O", 0.9463, 0.9133, 0.9206], ["O", 0.2504, 0.1634, 0.0236], ["Ge", 0.4989, 0.352, 0.3592], ["Ge", 0.3116, 0.9645, 0.2917], ["Ge", 0.1102, 0.7977, 0.5219], ["O", 0.4228, 0.3753, 0.2442], ["Ge", 0.1177, 0.8202, 0.1799], ["O", 0.7911, 0.5155, 0.7615], ["O", 0.875, 0.1273, 0.5462], ["O", 0.3186, 0.5147, 0.447], ["O", 0.1988, 0.752, 0.0804], ["Ge", 0.1762, 0.0613, 0.487], ["O", 0.7235, 0.2945, 0.4969], ["Ge", 0.5824, 0.1121, 0.9599], ["Ge", 0.7537, 0.2976, 0.9978], ["O", 0.073, 0.1327, 0.4191], ["O", 0.7147, 0.574, 0.2446], ["O", 0.0373, 0.4629, 0.7072], ["O", 0.5531, 0.1547, 0.8303], ["O", 0.206, 0.1423, 0.6026], ["O", 0.0783, 0.5386, 0.4987], ["Ge", 0.0326, 0.5817, 0.2412], ["Al", 0.945, 0.6056, 0.4681], ["O", 0.6596, 0.0579, 0.6441], ["Ge", 0.6901, 0.7446, 0.0402], ["O", 0.9745, 0.6958, 0.0034], ["Ge", 0.0357, 0.5654, 0.9937], ["O", 0.612, 0.7753, 0.9298], ["O", 0.843, 0.1718, 0.3344], ["O", 0.5498, 0.4934, 0.0984], ["O", 0.8789, 0.2275, 0.9697], ["Ge", 0.3197, 0.1638, 0.6847], ["O", 0.4224, 0.7131, 0.4776], ["O", 0.0709, 0.1115, 0.8891], ["O", 0.1245, 0.9377, 0.5282], ["Ge", 0.9418, 0.1664, 0.8558], ["Ge", 0.8662, 0.8518, 0.4167], ["O", 0.5378, 0.9155, 0.5139], ["O", 0.323, 0.5024, 0.0812], ["Al", 0.0641, 0.4151, 0.5721], ["O", 0.1647, 0.5537, 0.9302], ["O", 0.4149, 0.6061, 0.2691], ["O", 0.772, 0.8875, 0.5163], ["O", 0.62, 0.7658, 0.161], ["Ge", 0.5441, 0.0529, 0.7257], ["Ge", 0.4336, 0.4251, 0.744], ["Ge", 0.6882, 0.7155, 0.2705], ["Al", 0.9077, 0.5668, 0.7096], ["Ge", 0.8834, 0.9288, 0.7986], ["Ge", 0.0444, 0.3835, 0.8198], ["O", 0.9693, 0.7596, 0.475], ["O", 0.7679, 0.286, 0.7013], ["O", 0.3674, 0.3025, 0.6752], ["O", 0.1407, 0.7349, 0.637], ["Ge", 0.6915, 0.5134, 0.1173], ["O", 0.1614, 0.7978, 0.8567], ["O", 0.6948, 0.3753, 0.9016], ["Ge", 0.44, 0.5879, 0.4026], ["O", 0.7724, 0.3925, 0.1066], ["O", 0.5737, 0.4226, 0.7278], ["O", 0.6024, 0.7297, 0.3781], ["O", 0.3807, 0.4977, 0.6389], ["O", 0.196, 0.3625, 0.544], ["Al", 0.3375, 0.0505, 0.0549], ["O", 0.1606, 0.5268, 0.2882], ["O", 0.8815, 0.5814, 0.5791], ["O", 0.4231, 0.8707, 0.3127], ["O", 0.9666, 0.4667, 0.9121], ["Ge", 0.1875, 0.5729, 0.4168], ["O", 0.016, 0.9025, 0.1219], ["O", 0.5415, 0.484, 0.4146], ["Ge", 0.6616, 0.9862, 0.521], ["O", 0.6641, 0.0667, 0.4139], ["O", 0.9342, 0.5655, 0.3355], ["O", 0.1872, 0.8939, 0.28], ["O", 0.6803, 0.0009, 0.9384], ["O", 0.3508, 0.684, 0.9363], ["O", 0.1909, 0.7173, 0.4295]]}, "run_times": ["r²SCAN and HSE06 on the channel's crystal in our DFT code (4 atoms): 11 s on 16 vCPUs (Intel Xeon).", "melt, quench and vibrations of the glass with PET-MAD, 6 runs (115 atoms): 907 to 3,920 s each on 4 vCPUs (AMD EPYC, Intel Xeon).", "r²SCAN relaxation of the glass in our DFT code, 6 runs (115 atoms): 128 to 476 s each on 16 vCPUs (AMD EPYC, Intel Xeon).", "levels of the glass in our DFT code, once with HSE06 and twice with dielectric-dependent PBE0, 6 runs (115 atoms): 392 to 1,211 s each on 16 vCPUs (AMD EPYC).", "melt and quench of the insulator on the channel with PET-MAD, 10 runs (295 atoms): 743 to 2,589 s each on 16 vCPUs (AMD EPYC, Intel Xeon).", "r²SCAN relaxation of the stack in our DFT code, 10 runs (385 atoms): 401 to 747 s each on 16 vCPUs (AMD EPYC)."]}